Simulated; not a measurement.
{"formula": "Ba2PtSn6", "space_group": "P-3m1", "property": "relaxed structure and formation energy", "method": {"name": "r²SCAN", "program": "dft", "known_error": "On alloys and other crystals with few anions or none in our tests, it missed measured formation enthalpies by 0.05 eV per atom and volumes by 1.5% on average. Its competing phases and elements may have used any of our builds. Put on one zero, their energies agreed within 0.13 meV per atom in nine of ten, but about one magnetic run in fifty ended in another state."}, "notes": ["A learned potential took the relaxation's first steps, and DFT finished it. No distortion of lower symmetry was looked for, except any that an order of spins or orbitals brings, so the crystal may be unstable against one.", "The values with spin–orbit coupling rest on a further run, with no atom moved. All the others leave it out.", "The hull is built from a list of measured and predicted phases of these elements, in the same method. Most of those were relaxed by a learned potential and then loosely by DFT, which in a few left the potential's cell as it was.", "In our tests the cohesive energies of 22 transition metals missed by 0.4 eV per atom on average, and a compound carries its elements' errors in proportion.", "The states at the Fermi level are averaged over about 0.1 eV.", "The formation energy is relative to bcc Ba, fcc Pt and grey Sn.", "Our list of phases has no other structure of this formula, so none was compared.", "r²SCAN puts grey tin, the reference for Sn, about 0.1 eV per atom too far below white tin, the metal (against the real difference in Mehl et al., arXiv:2010.07168). So a metal's formation energy can be about 0.1 eV too high for each Sn atom, as our fit to measured intermetallics also finds, with a wide scatter. That changes its energy above the hull only where elemental Sn is a competing phase."], "values": {"formation_energy_eV_per_atom": -0.577, "energy_above_hull_meV_per_atom": 62, "cohesive_energy_eV_per_atom": 3.83, "band_gap_eV": 0.0, "states_at_fermi_level_per_eV_per_atom": 0.38, "unenhanced_sommerfeld_coefficient_mJ_per_K2_per_mol_of_atoms": 0.91, "density_g_per_cm3": 7.46, "volume_Å3_per_atom": 29.25, "magnetic_order": "none", "formation_energy_with_spin_orbit_eV_per_atom": -0.57, "band_gap_with_spin_orbit_eV": 0.0, "states_at_fermi_level_with_spin_orbit_per_eV_per_atom": 0.39, "dimensions_of_bonding": 3, "is_polar": false, "nearest_neighbours_Å": {"Pt–Sn": 2.74, "Ba–Sn": 3.61}, "neighbours": {"Ba": "12 Sn (3 at 3.61, 6 at 3.64 and 3 at 3.76 Å)", "Pt": "6 Sn at 2.74 Å [octahedron, angles 78 to 102°]", "Sn": "1 Pt at 2.74 Å, 6 Sn (2 at 3.02, 2 at 3.45 and 2 at 3.64 Å) and 4 Ba (1 at 3.61, 2 at 3.64 and 1 at 3.76 Å)"}, "lowest_mixture_of_other_formulas": [{"formula": "BaPtSn3", "space_group": "I4mm", "share_of_atoms": 0.556, "formation_energy_eV_per_atom": -0.734, "structure_is_from": "the Materials Project"}, {"formula": "BaSn2", "space_group": "P-3m1", "share_of_atoms": 0.333, "formation_energy_eV_per_atom": -0.696, "structure_is_from": "the Materials Project"}, {"formula": "Sn", "share_of_atoms": 0.111}], "energy_above_that_mixture_meV_per_atom": 62}, "structure": {"cell": {"a": 7.091, "c": 6.046}, "sites": [["Ba", "2d", "1/3", "2/3", 0.1734], ["Pt", "1a", 0, 0, 0], ["Sn", "6i", 0.162, 0.838, 0.6879]], "relaxed_in": "r²SCAN", "before_relaxation": {"source": "a calculated one from the Alexandria database", "space_group": "P-3m1", "cell": {"a": 7.052, "c": 6.15}, "sites": [["Ba", "2d", "1/3", "2/3", 0.1704], ["Pt", "1a", 0, 0, 0], ["Sn", "6i", 0.165, 0.835, 0.6881]]}}, "notes_on_the_results": {"notes": ["The relaxed crystal is itself among the listed phases, one from Alexandria.", "No moments survive from a start with parallel spins."]}, "run_times": {"relaxation_and_ground_state": ["The learned potential PET-MAD, first guess at the structure, which DFT may not use (9 atoms): 12 s on 4 vCPUs (AMD EPYC).", "r²SCAN single point, 4 runs (9 atoms): from 9 s (150 k-points, light settings) to 20 s (384 k-points) on 4 vCPUs (AMD EPYC), summing to 55 s.", "r²SCAN relaxation (9 atoms, 189 k-points, 7 steps): 13 s on 16 vCPUs (AMD EPYC).", "r²SCAN single point with band energies (9 atoms, 180 k-points, bands at 114 k-points): 11 s on 16 vCPUs (AMD EPYC).", "r²SCAN single point with density of states (9 atoms, 80 k-points, 640-point k-mesh for the density of states): 21 s on 4 vCPUs (AMD EPYC).", "r²SCAN+SOC single point with density of states (9 atoms, 80 k-points, 640-point k-mesh for the density of states): 20 s on 16 vCPUs (AMD EPYC).", "Together these used 18 vCPU-minutes."]}}